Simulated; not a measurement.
{"formula": "TlCoSbCl6", "space_group": "P312", "property": "effective masses", "method": {"name": "r²SCAN+U+rVV10 without spin–orbit coupling or phonons, as the bare bands' conductivity masses, averaged over each edge's carriers at 300 K", "program": "The DFT code and BoltzTraP2 26.3.1"}, "notes": ["A carrier's mass is the harmonic mean over directions.", "The distance to the next band is the least at one k-point, among the states within 0.1 eV of the edge.", "A density-of-states mass is that of one band with both spins which would hold as many carriers.", "Spin–orbit coupling on its heavy atoms can change the masses markedly.", "The moments are held in their order, which a real crystal may have lost at 300 K. Another order, even of nearly the same energy, can halve or double a heavy mass.", "These masses can depend strongly on the U, and with the same U two codes differed by a quarter in one of our tests. Real carriers in such a crystal may hop as small polarons, which are left out.", "Coordinates of k are in the reciprocal axes of the conventional cell.", "The remaining notes are on the crystal's structure and ground state.", "In our tests on five chlorides and bromides, the gap in r²SCAN with a U was up to 1.5 eV too narrow.", "r²SCAN+U+rVV10 can choose the wrong magnetic order, or give one to a crystal that really has none."], "caution": "Some of these results are doubtful; see the notes after them.", "structure": {"cell": {"a": 6.645, "c": 6.861}, "sites": [["Tl", "1a", 0, 0, 0], ["Co", "1d", "1/3", "2/3", 0.5], ["Sb", "1f", "2/3", "1/3", 0.5], ["Cl", "6l", 0.0227, 0.3772, 0.7099]], "relaxed_in": "r²SCAN+U+rVV10 (U = 2.3 eV on Co)", "starting_structure": "a calculated one from the Alexandria database"}, "values": {"electron_mass_mₑ": 18, "electron_masses_by_direction_mₑ": {"in the ab plane": 14, "along c": 45}, "electron_density_of_states_mass_mₑ": 10, "effective_density_of_conduction_states_at_300_K_per_cm3": 8.4e+20, "conduction_bottom_at": "near k = (0.65, −0.32, 0.1)", "distance_to_the_next_conduction_band_of_its_spin_eV": 0.53, "distance_to_the_conduction_bottom_of_the_other_spin_eV": 0.91, "hole_mass_mₑ": 2.4, "hole_masses_by_direction_mₑ": {"in the ab plane": 3.0, "along c": 1.7}, "hole_density_of_states_mass_mₑ": 1.5, "effective_density_of_valence_states_at_300_K_per_cm3": 4.8e+19, "valence_top_at": "Γ", "distance_to_the_next_valence_band_of_its_spin_eV": 0.96, "distance_to_the_valence_top_of_the_other_spin_eV": 0.1}, "ground_state": {"method": "r²SCAN+U+rVV10", "program": "dft", "energy_above_hull_meV_per_atom": 60, "magnetic_order": "ferromagnetic", "kind_of_order_is_decided_in_this_method": false}, "notes_on_the_results": {"notes": ["The remaining notes are on the crystal's structure and ground state.", "The magnetic order is undecided, since the lowest states are too close to rank with confidence.", "The gap depends on the order: in r²SCAN+U+rVV10 and on the same k-points, another state, with opposed spins and no net moment, has a gap that is 0.06 eV wider."], "on_the_method": {"known_error": "We have no test on magnets or on bands as narrow as its electrons', whose masses depend strongly on the functional and the U, and whose real carriers often hop as small polarons."}}, "run_times": {"this_property": ["r²SCAN+U+rVV10 single point with band energies, 5 runs (9 atoms, 192 k-points, spin-polarised): from 13 s (bands at 40 k-points) to 56 s (bands at 320 k-points) on 16 vCPUs (Intel Xeon), summing to 2.9 min.", "BoltzTraP2, band interpolation and Boltzmann transport (9 atoms, 4 bands, 171 irreducible k-points): 3 s on 4 vCPUs (Intel Xeon).", "Together these used 46 vCPU-minutes."]}}